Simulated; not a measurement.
{"material": "amorphous Ca₆₈Ti₂₀Mg₁₂", "nominal_atomic_percent": {"Ca": 68.0, "Mg": 12.0, "Ti": 20.0}, "how_its_cells_were_made": "The learned potential PET-MAD-S 1.6 cooled 6 melts of about 100 atoms (starting temperature 1400 to 1800 K) at 16 to 19 K/ps, with its pressure corrected to DFT's, to 45% of their starting temperature, and then to 300 K in a few ps. VASP, in r²SCAN at one k-point, without spin, then relaxed each glass's atoms and volume at 0 K. So fast a quench leaves more disorder than a real glass has, and the composition may really crystallise or unmix.", "caution": "Some of these results are doubtful; see the notes after them.", "cells": 6, "density": {"method": "The volume that VASP's r²SCAN gave after the learned potential's quench.", "known_error": "Against 31 measured amorphous metals it was 3% high on average, and its root-mean-square error in a change was 9%.", "g_per_cm3": 1.84}, "resistivity": {"method": "Calculated by the Kubo–Greenwood formula, in r²SCAN without spin, by our plane-wave PAW DFT code, at 500 eV on a shifted 3×3×3 mesh. The formula's delta function is broadened to a half-width of 0.1 eV at 1/e of its height. The cells' conductivities are averaged over the axes and then over the cells. The structure is VASP's relaxed one, with no thermal motion, so the temperature enters only by the Fermi function. Spin–orbit coupling, localisation beyond the cell, and a real sample's impurities, voids and surfaces are left out.", "known_error": "It narrowly missed our bar on 93 measured amorphous metals with under 40% of Mn, Fe and Co. It was about 10% low on average, and the root-mean-square error of the logarithm was 26% (32% among films), against 53% for one constant. By a split made afterwards, the 71 that are based on transition metals give 21% against 28%, with 83% of clearly different pairs in the right order, where our bar is 85%. All ten that measure over 300 µΩ cm came out at 0.4 to 0.7 of that. Only one of the 93 held nitrogen, and none was a boride or phosphide of an early transition metal.", "numerical_tests": "In tests on other cells, a 4×4×4 mesh moved seven resistivities by −2 to +7%. In PBEsol, 200 atoms moved three glasses' by about 1%, and raised a better conductor's by 19%. Our own sum on VASP's matrix elements agreed within 3% in three cells, in r²SCAN and PBEsol.", "cautions": ["Some of these results are doubtful; see the notes after them."], "at_300_k_microohm_cm": 102.0, "its_standard_error_over_the_cells": 2.0, "by_cell_microohm_cm": {"1": 105.0, "2": 101.0, "3": 109.0, "4": 102.0, "5": 91.4, "6": 105.0}, "at_other_broadenings_microohm_cm": {"0.05 eV": 100.0, "0.2 eV": 112.0, "0.4 eV": 147.0}, "notes_on_the_results": {"cautions": ["In cells 1, 2, 4 and 5, the program found no broadening at which the conductivity is level at 300 K.", "Among the checked alloys that were calculated at 100 to 200 µΩ cm, one constant did as well as this method (22%), so a small difference from another such alloy may not be real."]}}, "thermal_conductivity": {"method": "The electrons' part is from the same Kubo–Greenwood sums, in r²SCAN without spin, by our plane-wave PAW DFT code. The vibrations' part is by the harmonic theory of Allen and Feldman, in r²SCAN without spin, by our plane-wave PAW DFT code. That relaxed the atoms of cells 1 and 2 again, and found the force constants by perturbation theory, at 500 eV and Γ with the levels smeared by 0.2 eV. They were interpolated to 4×4×4 wavevectors, and the theory's delta function was given a standard deviation of 0.43 meV. The structure is frozen at every temperature. Anharmonicity and the long free paths of sound waves are left out.", "known_error": "It failed our check on 17 totals from laboratories, with a root-mean-square error of the logarithm of 44%, against 42% for a guess from one resistivity for all. Without one paper's three Fe–Sn films, whose values are indirect, those are 27 and 39%. By a split made afterwards, the seven non-magnetic ones, all bulk glasses of Zr or Pd, give 9 and 15%, but are too few to judge by. The electrons' part has the resistivity's error. In five non-magnetic glasses the vibrations' part was 0.4 to 0.8 of what the measured total leaves after the Wiedemann–Franz law. Only room temperature was compared.", "total_at_300_k_w_per_m_k": 7.45, "electrons_part_at_300_k_w_per_m_k": 7.04, "their_lorenz_number_v2_per_k2": 2.39e-08, "vibrations_part_at_300_k_w_per_m_k": 0.41, "total_by_temperature_w_per_m_k": {"100 K": 2.75, "150 K": 3.97, "200 K": 5.15, "250 K": 6.3, "300 K": 7.45, "400 K": 9.73, "500 K": 12.0, "600 K": 14.3}}, "thermopower": {"method": "The same Kubo–Greenwood sums, in r²SCAN without spin, by our plane-wave PAW DFT code.", "known_error": "It isn't converged in the mesh or the broadening, and halving or doubling that flipped its sign in about a third of 270 alloys. In three papers' nine glasses, eight of them based on Ca or Ga, its sign was right, and its root-mean-square error was 4 µV/K, against 6 for guessing zero. It didn't follow their changes with composition.", "at_300_k_microvolt_per_k": 5.8, "its_standard_error_over_the_cells": 0.4, "at_other_broadenings_microvolt_per_k": {"0.05 eV": 5.2, "0.2 eV": 4.3}}, "density_of_states": {"method": "Our sums over the same levels, in r²SCAN without spin, by our plane-wave PAW DFT code, each broadened by exp(−x²/s²) with s = 0.15 eV, and counting both spins.", "known_error": "It wasn't checked against measurements. A measured Sommerfeld coefficient is larger than the bare one, by the electrons' coupling to vibrations and spins.", "at_the_fermi_level_per_ev_and_atom": 1.2, "bare_sommerfeld_coefficient_mj_per_k2_and_mole_of_atoms": 2.7, "by_depth_below_the_fermi_level_per_ev_and_atom": {"0.5 eV": 1.0, "1 eV": 0.81, "1.5 eV": 0.66, "2 eV": 0.54, "2.5 eV": 0.36, "3 eV": 0.28, "3.5 eV": 0.22, "4 eV": 0.16, "4.5 eV": 0.1, "5 eV": 0.02, "5.5 eV": 0.03, "6 eV": 0.0, "6.5 eV": 0.0, "7 eV": 0.0, "7.5 eV": 0.0, "8 eV": 0.0}}, "thermodynamics": {"method": "Our harmonic sums over the modes of cells 1 and 2, in r²SCAN without spin, by our plane-wave PAW DFT code, at constant volume and with no part for electrons or spins.", "known_error": "They weren't checked against measurements. They leave out anharmonicity, expansion, the glass transition and the configurational entropy.", "heat_capacity_j_per_g_k": {"100 K": 0.461, "150 K": 0.541, "200 K": 0.576, "250 K": 0.593, "300 K": 0.604, "400 K": 0.614, "500 K": 0.619, "600 K": 0.621}, "vibrational_entropy_at_300_k_j_per_k_and_mole_of_atoms": 39.7, "zero_point_energy_mev_per_atom": 24.6}, "notes_on_the_results": {"caution": ["Some or all of this alloy's cells have partly unmixed, into domains about as wide as a cell. So the values can depend on the cell's size, and needn't be a uniform glass's."]}, "run_times": ["r²SCAN ground state and Kubo–Greenwood sums in our DFT code, 6 runs (100 atoms): 567 to 950 s each on 16 vCPUs (AMD EPYC, Intel Xeon).", "r²SCAN relaxation, perturbation theory and Allen–Feldman sums in our DFT code, 2 runs (100 atoms): 4,606 to 4,843 s each on 16 vCPUs (AMD EPYC)."]}